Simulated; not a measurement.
{"formula": "Pb3BiV3O12", "space_group": "Cc", "property": "an insulator's optical gap, which is its quasiparticle gap less the exciton's binding", "method": {"name": "G₀W₀ with the Bethe–Salpeter equation, starting from the crystal as relaxed in r²SCAN", "program": "dft", "as_run": ["Optical gap by G₀W₀ and the Bethe–Salpeter equation, in the DFT code, from r²SCAN's states on its structure from r²SCAN. Spin–orbit coupling, phonons and the ions' screening are left out."], "by_quantity": ["optical gap: G₀W₀ and the Bethe–Salpeter equation, for the lowest exciton, which may be dark or indirect; estimated for the indirect exciton, with the direct one at 3.56 eV"], "in_general": "The lowest singlet exciton's binding energy is taken off G₀W₀'s gap from r²SCAN. Spin–orbit coupling, phonons and the ions' screening are left out. The result missed 45 measured optical gaps above 3 eV by 0.4 eV on average, against HSE06's 0.8. It averaged 0.3 eV too low above 5 eV. Those tests extrapolated the basis, where this calculation takes the DFT code's correction for it, and their errors needn't hold where compact d or f levels form a band edge. The DFT code calculates the quasiparticle levels and solves the equation. Our own scripts extrapolate both in k-points, apply the DFT code's correction for the incomplete basis, subtract the binding from the gap, and use the Wannier–Mott formula for an exciton that is too wide.", "caveats": ["No parameter was fitted to measurement, but r²SCAN is G₀W₀'s usual start here because it came nearest to measured gaps in tests, which may have included this crystal.", "The real crystal is cubic, with Pb and Bi mixed on one site. This is an ordered model of it."]}, "notes": ["Optical gap by G₀W₀ and the Bethe–Salpeter equation, in the DFT code, from r²SCAN's states on its structure from r²SCAN. Spin–orbit coupling, phonons and the ions' screening are left out."], "caution": "Some of these results are doubtful; see the notes after them.", "values": {"optical_gap_by_G₀W₀_and_the_Bethe–Salpeter_equation_in_eV": "3.45 (estimated for the indirect exciton, with the direct one at 3.56 eV)", "energy_of_the_lowest_direct_exciton_by_G₀W₀_and_the_Bethe–Salpeter_equation_in_eV": 3.56, "excess_of_the_least_direct_gap_over_the_band_gap_by_G₀W₀_before_the_exciton_in_eV": 0.11, "binding_energy_of_the_exciton_that_the_optical_gap_counts_in_eV": 0.7, "band_gap_by_G₀W₀_before_the_exciton_in_eV": 4.15, "is_found_to_have_a_dark_or_weak_lowest_exciton_with_no_bright_line_within_0.4_eV_(counted_as_no_if_its_brightness_isn't_calculated)": false}, "structure": {"cell": {"a": 10.793, "b": 15.259, "c": 9.339, "beta": 125.29}, "sites": [["Pb", "4a", 0, -0.0011, 0], ["Pb", "4a", 0.0828, 0.4217, 0.3463], ["Pb", "4a", 0.0958, 0.2506, 0.6848], ["Bi", "4a", 0.3375, 0.1646, 0.3456], ["V", "4a", 0.2526, 0.3719, 0.0987], ["V", "4a", 0.3135, 0.0628, 0.9693], ["V", "4a", 0.4429, 0.3104, 0.7148], ["O", "4a", 0.0514, 0.1165, 0.1912], ["O", "4a", 0.068, 0.3469, 0.9228], ["O", "4a", 0.1491, 0.0799, 0.7709], ["O", "4a", 0.2529, 0.3288, 0.5703], ["O", "4a", 0.2594, 0.4041, 0.2769], ["O", "4a", 0.2826, 0.0776, 0.1304], ["O", "4a", 0.3141, 0.4564, 0.037], ["O", "4a", 0.3626, 0.2798, 0.1536], ["O", "4a", 0.3806, 0.0427, 0.4876], ["O", "4a", 0.4449, 0.1335, 0.9941], ["O", "4a", 0.4794, 0.2067, 0.6742], ["O", "4a", 0.4879, 0.3211, 0.9214]], "relaxed_in": "r²SCAN", "starting_structure": "a calculated one from the Materials Project"}, "notes_on_the_results": {"notes": ["Band gap by G₀W₀: 4.15 eV, indirect, from the zone-boundary point k = (1, 0, −0.5) to the zone-boundary point k = (0, 0, 0.5). The least direct gap is 4.26 eV, at a point near k = (0.03, 1, −0.43). In r²SCAN the conduction-band bottom is at a point near k = (0, 0.5, 0), where G₀W₀'s band is too near its own bottom to tell which is lower. Here k is in the reciprocal axes of the conventional cell.", "On r²SCAN's bands, all moved by one shift, the equation binds the lowest singlet exciton by 0.69 eV below the least direct gap, with an electronic permittivity of 4.24 in the random-phase approximation, after numerical corrections to the 0.62 and 0.62 eV that meshes of 16 and 27 k-points give. On G₀W₀'s own levels, by a run on a coarse mesh, that becomes 0.70 eV.", "The lowest singlet is weak. It sets the optical gap all the same, since it can still absorb a little, by itself or with a phonon. Where the first bright line lies isn't settled.", "Optical gap: 3.45 eV, with a numerical error of about 0.25 eV. That error's share from the basis isn't measured for this crystal, but is taken as 40% of G₀W₀'s correction for it, and at least 0.25 eV. The optical gap is an estimate of the indirect exciton's energy. Only the direct exciton is calculated, which lies at 3.56 eV, and the indirect one is taken to be bound as strongly. A compact exciton gains less from an indirect gap, so the real edge may lie somewhat higher. Light makes an indirect exciton only with a phonon, so absorption begins weakly.", "The compact d levels of V converge very slowly with the basis in GW, so where they form a band edge, the gap rests on the DFT code's correction for that basis, and may be off by a few tenths of an eV. But its accuracy isn't established for V, where the error may be larger. Spin–orbit coupling narrows r²SCAN's gap by 0.24 eV, which isn't included."], "on_the_method": {"caveats": ["The optical gap is an estimate of the indirect exciton's energy.", "The compact d levels of V converge very slowly with the basis in GW, so where they form a band edge, the gap rests on the DFT code's correction for that basis, and may be off by a few tenths of an eV. But its accuracy isn't established for V, where the error may be larger."], "uncertainty_of_the_calculation": {"optical gap": "0.25 eV"}}}, "run_times": {"this_calculation": ["G₀W₀@r²SCAN quasiparticle energies with their ground state (38 atoms, 4 k-points, 1,593 bands, 100 eV screening cutoff): 60 s on 16 vCPUs (AMD EPYC).", "G₀W₀@r²SCAN quasiparticle energies with their ground state (38 atoms, 2×2×2 k-mesh, 1,593 bands, 100 eV screening cutoff): 44 s on 60 vCPUs (AMD EPYC).", "G₀W₀@r²SCAN quasiparticle energies without the basis correction, with their ground state (38 atoms, 2×2×2 k-mesh, 1,593 bands, 100 eV screening cutoff): 2.3 min on 16 vCPUs (Intel Xeon).", "G₀W₀@r²SCAN quasiparticle energies with the basis correction, with their ground state (38 atoms, 2×2×2 k-mesh, 1,007 bands, 101 eV screening cutoff): 2.3 min on 16 vCPUs (Intel Xeon).", "r²SCAN single point with band energies, 5 runs (38 atoms): from 19 s (3×3×3 k-mesh, bands at 1 k-point) to 39 s (4×4×4 k-mesh, bands at 53 k-points) on 16 vCPUs (AMD EPYC), summing to 2.2 min.", "r²SCAN DFPT permittivity and Born charges with their ground state (38 atoms, 36 k-points): 11 min on 16 vCPUs (AMD EPYC).", "BSE@r²SCAN singlet and triplet excitons with their ground state and RPA screening, 4 runs (38 atoms, 34 valence and 12 conduction bands, 504 empty bands in the screening, 50 eV screening cutoff): from 90 s (2×2×2 k-mesh) to 9.0 min (3×3×3 k-mesh) on 16 vCPUs (AMD EPYC), summing to 18 min.", "BSE@r²SCAN singlet and triplet excitons with their ground state and RPA screening (38 atoms, 2×2×2 k-mesh, 60 valence and 47 conduction bands, 1,645 empty bands in the screening, 110 eV screening cutoff): 8.7 min on 32 vCPUs (AMD EPYC).", "BSE@G₀W₀@r²SCAN singlet exciton with its quasiparticle energies and ground state (38 atoms, 16 k-points, 34 valence and 12 conduction bands, 1,425 empty bands in the screening, 100 eV screening cutoff): 1.7 h on 16 vCPUs (Intel Xeon).", "r²SCAN+SOC single point with band energies (38 atoms, 3×3×3 k-mesh, with a search for the band edges over many further k-points): 91 s on 16 vCPUs (AMD EPYC).", "Together these used 43 vCPU-hours."]}}